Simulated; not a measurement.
{"formula": "Sr2Ca6La", "space_group": "P-6m2", "property": "altermagnetism and spin splitting", "method": {"name": "r²SCAN", "program": "dft", "known_error": "Its classing of a given order agreed with a second analysis for all 137 antiferromagnets in our tests, so it is as sure as the calculated order and structure."}, "notes": ["The remaining notes are on the crystal's structure and ground state.", "r²SCAN can give a metal moments that are too large, or that the real one lacks, and can choose the wrong order."], "caution": "The crystal's structure or ground state is in some doubt; see the notes after the results.", "values": {"is_altermagnet": false, "largest_spin_moment_within_a_sphere_μB": 0.19}, "structure": {"cell": {"a": 3.981, "c": 30.014}, "sites": [["Sr", "2g", 0, 0, 0.326], ["Ca", "2g", 0, 0, 0.1049], ["Ca", "2h", "1/3", "2/3", 0.2123], ["Ca", "2h", "1/3", "2/3", 0.4381], ["La", "1c", "1/3", "2/3", 0]], "relaxed_in": "r²SCAN", "starting_structure": "a calculated one from the Alexandria database"}, "ground_state": {"method": "r²SCAN", "program": "dft", "energy_above_hull_meV_per_atom": 54, "magnetic_order": "antiferromagnetic"}, "notes_on_the_results": {"notes": ["It isn't an altermagnet, since a translation takes one spin's atoms to the other's, which makes the two spins' bands the same at every k-point. None of the orders that were searched is one.", "The remaining notes are on the crystal's structure and ground state.", "In its magnetic order, a distortion shifts atoms by up to 0.08 Å, which is averaged out in the structure that is given."]}}